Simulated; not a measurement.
{"material": "amorphous SiO₂/largely crystalline HfO₂ with an oxide layer of 50% Ca and 50% La", "family": "dipole layers between amorphous silica and largely crystalline hafnia", "design": {"dopant": "Ca", "codopant": "La", "share": 50}, "added_cations_1e14_per_cm2": {"Ca": 3.63, "La": 3.63}, "method": "Learned potentials made this structure. NEP89 quenched the two films, and PET-MAD relaxed them, and then, with every mass set to 25 u, melted the middle of the stack at 5000 K, held it at 3200 K for 4.5 ps, cooled it to 1400 K in 9 ps and then to 100 K, and relaxed it. r²SCAN at 500 eV (PAW, Γ point, dipole correction) then relaxed it for up to 12 steps, towards 0.12 eV/Å. Atoms tagged 0 stayed where the potentials put them, and those tagged 2 moved as one body. The undoped stacks' and crystalline oxides' values were calculated beforehand in the DFT code, with the same PAW files. A threshold shift is the vacuum step of a blank, which is the same stack with a layer of HfO₂, less this stack's.", "check_against_measurements": "This method missed its check: for six elements, differences between mean shifts were 0.32 V off, where 0.25 was allowed and predicting no change gives 0.44. That supports a large change's direction, and not its size. The other quantities are unchecked. No measured shift was compared for Ca.", "limits": "There is no silicon channel, gate metal or fixed charge, and the layer was put at the interface by hand. The potentials have no explicit long-range electrostatics. PET-MAD's energies favour large dipoles more than r²SCAN's do, so it probably exaggerates differences between layers. The slab's free faces can set its gap. The melt's height is fixed by an assumed volume for each oxide, which the added thickness mostly repeats.", "note": "This is one small glass. Its step scatters from glass to glass by 0.6 to 1.2 V, depending on the layer, so only the mean of many is a prediction. A state's shares are as the DFT code divides it among the atoms, and another division would give other shares.", "zero_of_the_shifts": "The blank only adds HfO₂ to HfO₂, which should shift nothing, yet its vacuum step lies 0.26 ± 0.05 V from that of the stack with no layer, for an unknown cause. So the zero of these shifts is unsure by about that much, and those from the blank were mostly more negative than the measured ones.", "threshold_shift_of_all_cells_V": {"mean": -0.722, "standard_error": 0.076, "cells": 127, "mean_from_the_stack_with_no_layer": -0.454}, "r2SCAN": {"vacuum_step_hafnia_less_silica_eV": -0.33, "slab_gap_eV": 3.99, "highest_filled_state_shares": {"O": 0.95, "Si": 0.0, "Hf": 0.03, "La": 0.0, "Ca": 0.02}, "lowest_empty_state_shares": {"O": 0.39, "Si": 0.0, "Hf": 0.61, "La": 0.0, "Ca": 0.0}, "threshold_shift_V": -1.314, "largest_force_left_eV_per_angstrom": 1.053, "dopants": {"Ca": {"effective_coordination_number": 5.15, "oxygen_bond_angstrom": 2.335, "share_of_its_oxygens_on_Si": 0.68, "share_of_its_oxygens_on_Hf": 0.42}, "La": {"effective_coordination_number": 5.41, "oxygen_bond_angstrom": 2.431, "share_of_its_oxygens_on_Si": 0.67, "share_of_its_oxygens_on_Hf": 0.43}}, "Si_O_Si_bridges": 40, "oxygens_on_one_Si": 16, "O_O_bonds": 0}, "structure_from_the_learned_potentials": {"cell_angstrom": [10.5, 10.5, 29.0], "elements": "O O O O O O Si Si Si O O O Si O Si Si Si Si O O O O O Si O O O Si O O Si O O O Si O O O Si O O Si O O O O O Si Si O Si O O O O O Si O O Si O Si O Si Si Si O O Si O O O O Hf Hf O Hf Hf O O Hf O O O Hf O O O O O O O Hf O Hf O O O O O Hf Hf O O O Hf Hf Hf O Hf O Hf O O O Hf O Hf O O O O O Hf O O O O O Hf O O Hf O Hf O O O Hf O O Hf Hf O O La O O O Ca La La Ca La O O O O Ca O O Ca", "tags": "110011000000110100011000011101011011011011000001000010111000010101010111122221121222212121222121212221222112111121121212212111122212111111112212111111111111111111", "positions_angstrom": [[6.155, 4.658, 14.68], [5.05, 6.614, 16.002], [2.245, 6.961, 6.018], [9.739, 0.756, 5.232], [2.056, 2.456, 11.615], [7.425, 10.094, 9.916], [4.377, 3.445, 6.8], [8.325, 4.834, 6.58], [2.793, 5.748, 6.947], [3.972, 4.904, 6.168], [1.731, 2.239, 8.87], [9.006, 8.667, 5.56], [1.868, 1.375, 12.873], [3.174, 1.346, 13.815], [6.05, 4.673, 8.808], [7.994, 0.268, 11.296], [5.438, 9.182, 6.636], [8.047, 7.608, 6.357], [8.058, 1.578, 7.003], [0.212, 5.608, 12.427], [3.224, 7.066, 10.813], [2.16, 9.079, 7.769], [0.265, 2.458, 6.808], [9.608, 6.411, 8.591], [4.755, 3.789, 8.36], [6.972, 3.911, 9.879], [5.853, 1.948, 14.82], [0.455, 9.666, 11.51], [3.973, 8.956, 5.961], [8.633, 4.306, 11.821], [6.451, 1.424, 6.88], [7.963, 1.854, 11.03], [2.864, 4.51, 10.124], [10.213, 9.863, 7.439], [9.978, 4.984, 11.173], [0.317, 3.918, 10.298], [1.187, 9.284, 5.362], [5.309, 5.837, 9.677], [6.622, 3.157, 14.126], [9.506, 5.06, 7.693], [9.426, 6.126, 10.146], [4.652, 5.161, 15.179], [5.422, 9.258, 8.279], [1.712, 4.614, 7.419], [3.032, 2.526, 6.686], [6.487, 8.022, 6.23], [5.645, 2.652, 6.168], [3.658, 5.916, 9.781], [9.346, 2.083, 6.142], [3.34, 6.514, 8.259], [2.411, 8.58, 6.233], [6.914, 4.845, 7.427], [4.886, 10.455, 10.57], [8.411, 7.38, 7.966], [0.869, 9.349, 9.928], [9.59, 10.496, 11.444], [1.802, 3.249, 10.249], [0.404, 7.352, 8.362], [8.251, 6.157, 5.643], [1.647, 2.975, 7.441], [6.047, 0.08, 6.077], [7.464, 0.022, 16.683], [5.942, 1.275, 8.413], [7.433, 3.325, 11.3], [10.173, 9.781, 5.818], [5.929, 10.442, 9.369], [8.738, 3.546, 5.659], [1.811, 10.451, 11.956], [0.667, 8.96, 8.383], [4.058, 3.976, 16.05], [0.21, 8.46, 12.511], [6.353, 3.25, 12.497], [4.065, 1.522, 17.81], [2.149, 4.463, 22.236], [9.146, 4.457, 22.242], [0.397, 0.322, 21.944], [0.402, 7.047, 23.337], [8.589, 5.454, 18.55], [4.869, 6.807, 19.384], [7.4, 5.572, 21.957], [3.462, 5.506, 19.078], [7.4, 0.323, 21.951], [5.651, 5.903, 23.768], [0.381, 3.044, 21.753], [3.898, 1.794, 23.337], [8.882, 6.906, 19.979], [2.147, 0.654, 23.754], [4.603, 3.873, 19.114], [5.646, 3.091, 23.721], [7.195, 6.872, 18.092], [2.157, 8.347, 23.7], [3.916, 8.296, 21.749], [0.393, 1.795, 23.336], [2.166, 4.332, 20.179], [3.907, 7.049, 23.336], [0.97, 0.709, 17.034], [9.153, 8.344, 23.714], [2.713, 5.973, 17.292], [2.153, 5.907, 23.76], [2.141, 3.093, 23.703], [5.652, 9.708, 22.232], [0.397, 7.48, 19.772], [9.149, 0.649, 23.762], [3.902, 0.323, 21.942], [5.657, 8.345, 23.712], [7.553, 8.441, 19.609], [3.856, 8.526, 19.565], [5.652, 4.458, 22.245], [7.279, 10.244, 12.63], [4.0, 2.076, 19.661], [0.964, 3.477, 17.49], [6.718, 7.784, 16.371], [5.644, 0.648, 23.76], [3.583, 8.662, 14.38], [1.862, 1.726, 19.609], [7.396, 1.795, 23.344], [3.61, 8.785, 17.586], [9.148, 9.708, 22.235], [7.37, 1.348, 17.573], [9.155, 5.901, 23.766], [3.906, 3.044, 21.756], [9.227, 5.578, 16.647], [3.904, 5.571, 21.952], [0.655, 0.134, 18.863], [5.709, 9.329, 20.075], [9.712, 1.649, 19.165], [2.158, 9.667, 20.105], [9.14, 3.092, 23.72], [7.394, 3.042, 21.759], [2.15, 9.713, 22.229], [0.222, 5.654, 18.722], [0.398, 5.569, 21.951], [3.154, 7.676, 16.068], [9.115, 9.585, 20.117], [0.567, 3.303, 19.485], [0.381, 4.313, 15.045], [6.212, 9.765, 15.833], [7.676, 9.226, 17.672], [7.754, 2.33, 19.542], [2.349, 7.038, 19.901], [0.396, 8.294, 21.751], [7.404, 7.049, 23.343], [0.809, 5.394, 16.67], [7.406, 8.293, 21.754], [7.37, 3.85, 18.345], [9.013, 5.383, 14.278], [0.399, 8.676, 18.296], [5.941, 1.678, 19.958], [9.145, 4.036, 20.098], [2.713, 2.075, 16.212], [2.089, 6.946, 13.049], [9.996, 2.113, 15.799], [3.34, 9.11, 9.874], [5.037, 10.47, 13.76], [0.547, 1.48, 13.77], [1.307, 7.055, 15.409], [3.648, 5.723, 14.078], [8.196, 3.182, 14.484], [5.698, 2.888, 17.124], [8.668, 0.156, 15.622], [7.915, 7.516, 14.888], [8.974, 9.319, 13.909]]}, "structure_after_r2SCAN": {"cell_angstrom": [10.5, 10.5, 29.0], "elements": "O O O O O O Si Si Si O O O Si O Si Si Si Si O O O O O Si O O O Si O O Si O O O Si O O O Si O O Si O O O O O Si Si O Si O O O O O Si O O Si O Si O Si Si Si O O Si O O O O Hf Hf O Hf Hf O O Hf O O O Hf O O O O O O O Hf O Hf O O O O O Hf Hf O O O Hf Hf Hf O Hf O Hf O O O Hf O Hf O O O O O Hf O O O O O Hf O O Hf O Hf O O O Hf O O Hf Hf O O La O O O Ca La La Ca La O O O O Ca O O Ca", "tags": "110011000000110100011000011101011011011011000001000010111000010101010111122221121222212121222121212221222112111121121212212111122212111111112212111111111111111111", "positions_angstrom": [[6.352, 4.726, 14.401], [5.334, 6.855, 15.639], [2.245, 6.961, 6.018], [9.739, 0.756, 5.232], [2.323, 2.496, 11.505], [7.535, 10.088, 9.797], [4.377, 3.445, 6.8], [8.325, 4.834, 6.58], [2.793, 5.748, 6.947], [3.972, 4.904, 6.168], [1.731, 2.239, 8.87], [9.006, 8.667, 5.56], [2.128, 1.362, 12.685], [3.42, 1.327, 13.623], [6.05, 4.673, 8.808], [8.148, 0.264, 11.166], [5.438, 9.182, 6.636], [8.047, 7.608, 6.357], [8.058, 1.578, 7.003], [0.217, 5.715, 12.383], [3.331, 7.153, 10.799], [2.16, 9.079, 7.769], [0.265, 2.458, 6.808], [9.608, 6.411, 8.591], [4.755, 3.789, 8.36], [7.001, 3.895, 9.831], [5.8, 2.081, 14.764], [0.608, 9.69, 11.501], [3.973, 8.956, 5.961], [8.683, 4.281, 11.782], [6.451, 1.424, 6.88], [8.158, 1.843, 10.849], [2.886, 4.596, 10.086], [10.213, 9.863, 7.439], [10.018, 5.001, 11.167], [0.388, 3.934, 10.322], [1.187, 9.284, 5.362], [5.346, 5.859, 9.654], [6.726, 3.149, 14.005], [9.506, 5.06, 7.693], [9.415, 6.11, 10.132], [4.975, 5.35, 15.126], [5.422, 9.258, 8.279], [1.712, 4.614, 7.419], [3.032, 2.526, 6.686], [6.487, 8.022, 6.23], [5.645, 2.652, 6.168], [3.704, 5.985, 9.774], [9.346, 2.083, 6.142], [3.34, 6.514, 8.259], [2.411, 8.58, 6.233], [6.914, 4.845, 7.427], [5.026, 10.438, 10.605], [8.411, 7.38, 7.966], [0.895, 9.322, 9.906], [9.722, 10.47, 11.361], [1.879, 3.296, 10.212], [0.404, 7.352, 8.362], [8.251, 6.157, 5.643], [1.647, 2.975, 7.441], [6.047, 0.08, 6.077], [8.18, 0.071, 16.348], [5.942, 1.275, 8.413], [7.536, 3.266, 11.205], [10.173, 9.781, 5.818], [6.004, 10.423, 9.354], [8.738, 3.546, 5.659], [2.042, 10.471, 11.716], [0.667, 8.96, 8.383], [4.766, 4.328, 16.376], [0.438, 8.51, 12.528], [6.458, 3.054, 12.382], [5.002, 1.522, 17.507], [3.244, 4.367, 21.849], [10.241, 4.36, 21.855], [1.492, 0.225, 21.558], [1.497, 6.95, 22.95], [9.455, 5.472, 18.39], [5.757, 6.643, 18.523], [8.495, 5.476, 21.57], [4.372, 5.271, 18.411], [8.495, 0.226, 21.564], [6.746, 5.806, 23.382], [1.476, 2.947, 21.366], [4.993, 1.697, 22.95], [10.0, 6.951, 19.684], [3.242, 0.557, 23.367], [5.603, 3.753, 18.956], [6.741, 2.995, 23.335], [8.165, 6.995, 17.906], [3.252, 8.25, 23.314], [5.011, 8.199, 21.362], [1.488, 1.698, 22.949], [3.164, 4.233, 19.753], [5.002, 6.952, 22.95], [1.862, 0.649, 16.684], [10.248, 8.247, 23.327], [3.222, 6.173, 16.956], [3.248, 5.81, 23.373], [3.236, 2.997, 23.316], [6.747, 9.612, 21.846], [1.519, 7.438, 19.332], [10.244, 0.552, 23.375], [4.996, 0.226, 21.556], [6.752, 8.248, 23.325], [8.663, 8.463, 19.262], [4.896, 8.32, 19.233], [6.747, 4.361, 21.858], [7.415, 10.22, 12.48], [5.017, 1.92, 19.377], [1.894, 3.424, 17.099], [6.877, 7.92, 16.491], [6.738, 0.552, 23.373], [3.725, 8.758, 14.338], [2.826, 1.604, 19.233], [8.491, 1.698, 22.957], [4.91, 8.827, 17.272], [10.243, 9.611, 21.848], [8.301, 1.512, 17.079], [10.25, 5.805, 23.379], [5.001, 2.948, 21.369], [9.896, 5.378, 16.486], [4.999, 5.474, 21.565], [1.65, 0.084, 18.518], [6.748, 9.113, 19.752], [10.663, 1.61, 18.734], [3.221, 9.538, 19.724], [10.234, 2.995, 23.333], [8.489, 2.945, 21.372], [3.245, 9.616, 21.842], [1.1, 5.634, 18.349], [1.493, 5.473, 21.564], [3.301, 8.023, 16.152], [10.454, 9.488, 19.588], [1.555, 3.23, 19.1], [0.766, 4.24, 14.701], [6.935, 9.886, 15.477], [8.218, 9.427, 17.503], [8.719, 2.283, 19.205], [3.403, 6.852, 19.581], [1.491, 8.198, 21.364], [8.499, 6.952, 22.957], [1.446, 5.291, 16.258], [8.501, 8.196, 21.367], [8.175, 3.905, 18.268], [9.148, 5.304, 14.306], [1.952, 8.522, 17.683], [6.974, 1.47, 19.588], [10.193, 3.973, 19.76], [3.574, 2.123, 15.974], [2.266, 6.85, 13.076], [10.638, 2.032, 15.561], [3.342, 9.247, 9.963], [5.276, 10.437, 13.616], [0.755, 1.42, 13.462], [1.576, 7.092, 15.223], [3.762, 5.448, 14.128], [8.276, 3.081, 14.471], [6.564, 3.007, 16.924], [9.456, -0.006, 15.361], [8.073, 7.384, 15.01], [8.999, 9.082, 13.773]]}, "run_times": ["melt and quench of 2 cells with the learned potential PET-MAD, 64 runs (162 atoms): 2,109 to 5,651 s each on 4 vCPUs (AMD EPYC, Intel Xeon).", "r²SCAN relaxation, 128 runs (162 atoms): 99 to 1,797 s each on 16 vCPUs (AMD EPYC, Intel Xeon).", "HSE06 single point, 4 runs (162 atoms): 420 to 709 s each on 16 vCPUs (AMD EPYC)."]}